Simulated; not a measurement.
{"material": "amorphous SiO₂/largely crystalline HfO₂ with an oxide layer of 50% Dy and 50% Mg", "family": "dipole layers between amorphous silica and largely crystalline hafnia", "design": {"dopant": "Mg", "codopant": "Dy", "share": 50}, "added_cations_1e14_per_cm2": {"Dy": 3.63, "Mg": 3.63}, "method": "Learned potentials made this structure. NEP89 quenched the two films, and PET-MAD relaxed them, and then, with every mass set to 25 u, melted the middle of the stack at 5000 K, held it at 3200 K for 4.5 ps, cooled it to 1400 K in 9 ps and then to 100 K, and relaxed it. r²SCAN in our DFT code at 500 eV (PAW, Γ point, dipole correction) then relaxed it for up to 12 steps, towards 0.12 eV/Å. Atoms tagged 0 stayed where the potentials put them, and those tagged 2 moved as one body. The undoped stacks' and crystalline oxides' values were calculated beforehand in our DFT code, with the same PAW files. A threshold shift is the vacuum step of a blank, which is the same stack with a layer of HfO₂, less this stack's. The learned potential is poor for open 4f shells, so it melted Y in place of Dy, and only the DFT relaxation tells the two apart. There Dy is trivalent, with its 4f electrons held in the core, so their levels are left out of the gap.", "check_against_measurements": "This method missed its check: for six elements, differences between mean shifts were 0.32 V off, where 0.25 was allowed and predicting no change gives 0.44. That supports a large change's direction, and not its size. The other quantities are unchecked. Measured with Dy alone, in other stacks: about −0.25 V from a 1 nm cap, of which an unknown share reached the interface (Van Elshocht et al., Journal of Vacuum Science and Technology B 27, 209, 2009).", "limits": "There is no silicon channel, gate metal or fixed charge, and the layer was put at the interface by hand. The potentials have no explicit long-range electrostatics. PET-MAD's energies favour large dipoles more than r²SCAN's do, so it probably exaggerates differences between layers. The slab's free faces can set its gap. The melt's height is fixed by an assumed volume for each oxide, which the added thickness mostly repeats.", "note": "This is one small glass. Its step scatters from glass to glass by 0.6 to 1.2 V, depending on the layer, so only the mean of many is a prediction. A state's shares are as our DFT code divides it among the atoms, and another division would give other shares.", "caution": "Some of these results are doubtful; see the notes after them.", "zero_of_the_shifts": "The blank only adds HfO₂ to HfO₂, which should shift nothing, yet its vacuum step lies 0.26 ± 0.05 V from that of the stack with no layer, for an unknown cause. So the zero of these shifts is unsure by about that much, and those from the blank were mostly more negative than the measured ones.", "threshold_shift_of_all_cells_V": {"mean": -0.388, "standard_error": 0.078, "cells": 128, "mean_from_the_stack_with_no_layer": -0.124}, "r2SCAN": {"vacuum_step_hafnia_less_silica_eV": -1.031, "slab_gap_eV": 4.291, "highest_filled_state_shares": {"O": 0.96, "Si": 0.0, "Hf": 0.03, "Dy": 0.01, "Mg": 0.0}, "lowest_empty_state_shares": {"O": 0.51, "Si": 0.02, "Hf": 0.35, "Dy": 0.1, "Mg": 0.02}, "threshold_shift_V": -0.338, "largest_force_left_eV_per_angstrom": 0.114, "dopants": {"Dy": {"effective_coordination_number": 5.86, "oxygen_bond_angstrom": 2.317, "share_of_its_oxygens_on_Si": 0.37, "share_of_its_oxygens_on_Hf": 0.79}, "Mg": {"effective_coordination_number": 4.3, "oxygen_bond_angstrom": 2.026, "share_of_its_oxygens_on_Si": 0.44, "share_of_its_oxygens_on_Hf": 0.67}}, "Si_O_Si_bridges": 40, "oxygens_on_one_Si": 16, "O_O_bonds": 0}, "structure_from_the_learned_potentials": {"cell_angstrom": [10.5, 10.5, 29.0], "elements": "O O Si O O O O Si Si O O Si O O O Si O O Si Si Si O O Si O O O Si O O Si Si O O O O O Si Si O O O Si Si O O Si O O Si O O O O O O O O O Si O Si Si O O O O Si Si O O Si Hf O O O Hf Hf O O O Hf O Hf O Hf Hf O O Hf Hf O O O O Hf O O O O Hf Hf O Hf Hf O O O O O O O O O Hf Hf Hf Hf O O O O O Hf O O Hf O O O O Hf O O O Hf Hf O O O Hf O O O Dy Mg Dy O O Mg O Mg O O Dy O Mg O Dy O O O", "tags": "100010111010110001101101111100110011101101010001000101011110010100001000112212121111212222222122211212122112112211121222122111111112122211221221111111111111111111", "positions_angstrom": [[9.843, 2.385, 11.412], [0.514, 7.755, 8.253], [7.578, 5.099, 6.292], [5.448, 2.96, 7.646], [1.564, 1.978, 12.654], [6.96, 9.418, 6.074], [9.404, 7.912, 12.033], [8.566, 1.511, 11.9], [2.674, 0.534, 9.782], [1.35, 4.02, 5.707], [0.254, 2.691, 19.364], [0.034, 3.964, 6.692], [1.354, 1.491, 9.999], [5.726, 9.895, 14.251], [3.249, 5.728, 5.937], [6.077, 6.374, 8.545], [7.47, 6.648, 5.718], [9.887, 6.181, 10.056], [0.937, 2.471, 11.217], [3.808, 7.034, 6.702], [7.94, 0.361, 9.417], [7.569, 1.368, 10.629], [5.039, 7.69, 5.873], [0.023, 0.311, 16.696], [1.022, 6.284, 12.055], [8.848, 10.428, 12.351], [8.198, 9.361, 10.014], [5.033, 5.001, 10.986], [6.71, 7.757, 7.978], [0.316, 5.029, 7.883], [8.322, 9.052, 11.585], [2.195, 0.398, 12.809], [4.504, 6.445, 8.076], [2.979, 3.756, 7.778], [7.956, 2.265, 13.16], [3.037, 0.176, 11.361], [9.09, 5.293, 12.551], [4.164, 3.02, 8.603], [9.921, 6.357, 11.688], [9.391, 0.929, 17.74], [4.05, 3.232, 5.455], [1.995, 6.089, 9.602], [5.555, 2.891, 6.039], [2.219, 7.332, 14.993], [9.461, 0.794, 8.886], [3.743, 1.508, 9.011], [9.966, 0.881, 7.356], [6.838, 8.68, 12.106], [0.534, 10.145, 7.043], [2.902, 4.169, 6.187], [2.411, 9.718, 8.783], [5.976, 6.05, 10.131], [6.595, 4.036, 5.527], [5.704, 4.659, 12.399], [0.008, 2.388, 7.079], [7.873, 8.559, 14.551], [5.662, 7.284, 14.115], [3.604, 5.646, 11.547], [1.121, 9.79, 13.045], [0.559, 6.25, 8.894], [9.084, 4.483, 6.126], [6.491, 8.572, 13.685], [1.488, 8.949, 7.697], [4.578, 3.81, 9.968], [8.576, 0.774, 6.546], [6.12, 1.372, 5.864], [6.996, 5.216, 7.827], [7.029, 0.372, 6.8], [2.068, 5.488, 11.102], [2.605, 8.134, 6.811], [6.599, 0.377, 8.425], [6.583, 7.89, 6.354], [2.029, 3.558, 18.929], [3.072, 8.683, 15.033], [6.55, 5.455, 23.537], [1.632, 0.207, 21.731], [5.331, 3.532, 19.629], [2.742, 8.954, 22.013], [9.743, 10.291, 15.393], [9.408, 3.705, 21.533], [5.616, 5.395, 20.072], [2.067, 8.274, 18.205], [8.076, 2.655, 15.693], [8.871, 3.666, 19.336], [4.108, 1.957, 23.502], [4.836, 5.396, 14.142], [0.156, 0.203, 23.118], [4.162, 0.208, 21.537], [9.357, 1.956, 23.493], [2.745, 1.956, 22.022], [7.992, 5.454, 22.01], [9.355, 5.459, 23.489], [6.552, 8.95, 23.538], [1.81, 4.314, 17.0], [1.299, 1.955, 23.545], [5.407, 0.201, 23.122], [4.159, 3.704, 21.538], [5.157, 5.682, 16.228], [0.579, 7.305, 14.828], [6.878, 3.702, 21.73], [5.337, 7.268, 19.635], [5.406, 7.202, 23.116], [4.154, 3.719, 18.076], [5.406, 3.703, 23.123], [7.994, 1.954, 22.015], [0.454, 7.08, 18.561], [2.679, 9.157, 19.902], [1.629, 3.705, 21.732], [8.446, 5.524, 19.94], [8.407, 9.079, 19.782], [9.406, 7.203, 21.526], [6.878, 0.203, 21.728], [7.065, 5.005, 14.866], [9.695, 4.435, 17.705], [8.525, 4.024, 14.049], [0.154, 3.704, 23.121], [7.153, 0.026, 18.957], [2.742, 5.456, 22.016], [1.298, 5.457, 23.539], [9.41, 0.208, 21.531], [0.847, 9.718, 17.541], [4.156, 7.202, 21.532], [6.551, 1.951, 23.542], [4.165, 10.376, 15.515], [8.204, 1.757, 19.924], [5.594, 9.356, 19.627], [4.005, 0.192, 19.348], [5.62, 1.42, 19.247], [0.892, 1.66, 16.255], [2.506, 5.144, 19.862], [7.018, 9.879, 17.155], [0.154, 7.204, 23.113], [6.931, 7.212, 18.397], [1.625, 7.205, 21.721], [4.109, 8.952, 23.488], [7.992, 8.953, 22.008], [0.217, 5.843, 16.569], [2.13, 6.844, 16.605], [6.876, 7.204, 21.72], [1.3, 8.951, 23.538], [8.92, 7.235, 19.012], [9.358, 8.955, 23.483], [4.107, 5.457, 23.493], [3.86, 7.217, 18.395], [5.966, 3.432, 16.394], [9.796, 2.837, 16.596], [2.083, 3.04, 14.966], [5.45, 1.347, 15.98], [3.565, 10.078, 17.476], [10.158, 8.922, 14.018], [1.522, 3.953, 11.021], [3.553, 5.549, 17.321], [10.318, 4.274, 15.085], [2.934, 6.085, 14.251], [6.964, 7.036, 16.186], [2.958, 1.932, 19.835], [10.045, 0.868, 19.694], [3.038, 0.851, 14.181], [7.533, 0.459, 15.36], [6.985, 3.622, 18.434], [4.125, 3.645, 14.858], [9.024, 6.885, 16.924]]}, "structure_after_r2SCAN": {"cell_angstrom": [10.5, 10.5, 29.0], "elements": "O O Si O O O O Si Si O O Si O O O Si O O Si Si Si O O Si O O O Si O O Si Si O O O O O Si Si O O O Si Si O O Si O O Si O O O O O O O O O Si O Si Si O O O O Si Si O O Si Hf O O O Hf Hf O O O Hf O Hf O Hf Hf O O Hf Hf O O O O Hf O O O O Hf Hf O Hf Hf O O O O O O O O O Hf Hf Hf Hf O O O O O Hf O O Hf O O O O Hf O O O Hf Hf O O O Hf O O O Dy Mg Dy O O Mg O Mg O O Dy O Mg O Dy O O O", "tags": "100010111010110001101101111100110011101101010001000101011110010100001000112212121111212222222122211212122112112211121222122111111112122211221221111111111111111111", "positions_angstrom": [[9.94, 2.372, 11.499], [0.514, 7.755, 8.253], [7.578, 5.099, 6.292], [5.448, 2.96, 7.646], [1.724, 1.909, 12.653], [6.96, 9.418, 6.074], [9.597, 7.906, 11.974], [8.632, 1.471, 11.878], [2.715, 0.508, 9.776], [1.35, 4.02, 5.707], [0.665, 2.436, 19.214], [0.034, 3.964, 6.692], [1.38, 1.429, 10.034], [6.02, 9.748, 14.163], [3.249, 5.728, 5.937], [6.077, 6.374, 8.545], [7.47, 6.648, 5.718], [9.915, 6.143, 10.058], [1.035, 2.431, 11.253], [3.808, 7.034, 6.702], [7.953, 0.342, 9.406], [7.623, 1.358, 10.618], [5.039, 7.69, 5.873], [0.358, 0.124, 16.594], [1.144, 6.268, 12.004], [8.938, 10.392, 12.295], [8.262, 9.34, 9.966], [5.104, 4.98, 10.95], [6.71, 7.757, 7.978], [0.316, 5.029, 7.883], [8.468, 9.0, 11.525], [2.385, 0.331, 12.77], [4.504, 6.445, 8.076], [2.979, 3.756, 7.778], [8.003, 2.201, 13.135], [3.18, 0.14, 11.307], [9.25, 5.26, 12.559], [4.164, 3.02, 8.603], [10.041, 6.325, 11.679], [9.705, 0.718, 17.628], [4.05, 3.232, 5.455], [2.014, 6.055, 9.546], [5.555, 2.891, 6.039], [2.548, 7.182, 14.878], [9.461, 0.794, 8.886], [3.743, 1.508, 9.011], [9.966, 0.881, 7.356], [7.02, 8.506, 12.034], [0.534, 10.145, 7.043], [2.902, 4.169, 6.187], [2.411, 9.718, 8.783], [6.026, 6.053, 10.12], [6.595, 4.036, 5.527], [5.816, 4.585, 12.318], [0.008, 2.388, 7.079], [8.179, 8.415, 14.426], [5.95, 7.138, 14.125], [3.69, 5.653, 11.442], [1.321, 9.718, 12.999], [0.559, 6.25, 8.894], [9.084, 4.483, 6.126], [6.76, 8.405, 13.625], [1.488, 8.949, 7.697], [4.625, 3.79, 9.947], [8.576, 0.774, 6.546], [6.12, 1.372, 5.864], [6.996, 5.216, 7.827], [7.029, 0.372, 6.8], [2.159, 5.456, 11.041], [2.605, 8.134, 6.811], [6.599, 0.377, 8.425], [6.583, 7.89, 6.354], [2.432, 3.314, 18.788], [3.375, 8.551, 14.892], [6.977, 5.222, 23.4], [2.058, -0.026, 21.594], [5.73, 3.298, 19.506], [3.169, 8.72, 21.876], [10.054, 10.106, 15.308], [9.835, 3.472, 21.395], [6.01, 5.165, 19.929], [2.475, 8.107, 18.059], [8.442, 2.473, 15.613], [9.275, 3.435, 19.209], [4.535, 1.724, 23.364], [5.146, 5.235, 14.144], [0.582, -0.03, 22.981], [4.588, -0.026, 21.4], [9.783, 1.723, 23.355], [3.172, 1.723, 21.884], [8.419, 5.221, 21.872], [9.782, 5.226, 23.351], [6.978, 8.716, 23.4], [2.19, 4.122, 16.887], [1.726, 1.722, 23.408], [5.833, -0.032, 22.985], [4.585, 3.47, 21.4], [5.524, 5.51, 16.195], [0.908, 7.157, 14.749], [7.304, 3.469, 21.593], [5.72, 7.046, 19.52], [5.832, 6.968, 22.978], [4.557, 3.484, 17.953], [5.833, 3.469, 22.986], [8.421, 1.72, 21.878], [0.842, 6.894, 18.396], [3.088, 8.935, 19.771], [2.055, 3.471, 21.594], [8.861, 5.291, 19.814], [8.838, 8.864, 19.639], [9.832, 6.97, 21.389], [7.305, -0.03, 21.59], [7.387, 4.832, 14.802], [10.099, 4.245, 17.607], [8.832, 3.864, 13.999], [0.58, 3.471, 22.983], [7.579, -0.195, 18.8], [3.169, 5.223, 21.878], [1.724, 5.224, 23.402], [9.836, -0.025, 21.393], [1.201, 9.553, 17.453], [4.583, 6.969, 21.394], [6.978, 1.718, 23.404], [4.469, 10.248, 15.39], [8.614, 1.522, 19.802], [6.025, 9.132, 19.502], [4.439, -0.04, 19.223], [6.046, 1.184, 19.073], [1.234, 1.468, 16.155], [2.911, 4.909, 19.704], [7.387, 9.611, 17.006], [0.58, 6.971, 22.975], [7.331, 6.998, 18.318], [2.052, 6.972, 21.583], [4.535, 8.719, 23.35], [8.419, 8.72, 21.87], [0.594, 5.681, 16.471], [2.524, 6.668, 16.478], [7.303, 6.97, 21.583], [1.727, 8.718, 23.4], [9.314, 7.005, 18.895], [9.784, 8.722, 23.346], [4.533, 5.224, 23.356], [4.254, 7.028, 18.272], [6.327, 3.245, 16.311], [10.162, 2.664, 16.477], [2.393, 2.918, 14.882], [5.796, 1.159, 15.903], [3.933, 9.852, 17.354], [10.422, 8.741, 13.949], [1.619, 3.909, 11.021], [3.915, 5.343, 17.266], [10.68, 4.095, 14.971], [3.246, 5.922, 14.139], [7.304, 6.92, 16.126], [3.395, 1.704, 19.699], [10.446, 0.617, 19.549], [3.313, 0.759, 14.086], [7.855, 0.28, 15.247], [7.389, 3.393, 18.328], [4.458, 3.482, 14.828], [9.372, 6.669, 16.793]]}, "notes_on_the_results": {"known_limit": "Where our DFT code holds a lanthanide's 4f shell in the core, it uses pslibrary's PAW files with an added f projector. That projector was set by agreement with VASP, so a repeat in VASP isn't wholly independent. "}, "run_times": ["melt and quench of 2 cells with the learned potential PET-MAD, 64 runs (162 atoms): 2,444 to 7,464 s each on 4 vCPUs (AMD EPYC, Intel Xeon).", "r²SCAN relaxation in our DFT code, 128 runs (162 atoms): 111 to 1,557 s each on 16 vCPUs (AMD EPYC, Intel Xeon).", "HSE06 single point in our DFT code, 4 runs (162 atoms): 434 to 1,188 s each on 16 vCPUs (AMD EPYC, Intel Xeon)."]}